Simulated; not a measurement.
{"formula": "MoFe2Pt", "space_group": "I-4m2", "property": "magnetic ground state among collinear orders", "method": {"name": "r²SCAN", "program": "dft", "known_error": "On metals of V to Ni other than oxides and halides in our tests, it told rightly whether a magnet has a net moment or is an antiferromagnet in 82 of 96, made strong magnets' net moments 14% too large on average, and gave moments to 13 of 22 that have no magnetic order. Its competing phases and elements may have used any of our builds. Put on one zero, their energies agreed within 0.13 meV per atom in nine of ten, but about one magnetic run in fifty ended in another state."}, "notes": ["The moments are spins alone, and a site's is that within a sphere whose radius is about 0.4 of its atom's shortest bond.", "A label such as Fe1 counts that element's sites, in the structure's order.", "The values with spin–orbit coupling rest on a further run, with no atom moved and the spins started along c. All the others leave it out.", "Moments that are too large can reverse the polarisation's sign, as they do in iron.", "r²SCAN puts the magnetic metals Cr, Fe and Co too low in energy beside many of their compounds, so one that has been made can seem unstable, most of all where that element is among its competing phases.", "In our tests r²SCAN made most magnetic metals' net moments too large, a few by over half. A weak moment can be several times too large, and even a large one may not be real."], "caution": "Some of these results are doubtful; see the notes after them.", "values": {"magnetic_order": "ferrimagnetic", "kind_of_order_is_decided_in_this_method": true, "net_moment_μB_per_formula_unit": 3.89, "magnetisation_T": 0.83, "site_moments_μB": {"Mo": -0.89, "Fe1": 2.77, "Fe2": 2.45, "Pt": -0.04}, "spin_polarisation_at_fermi_level_percent": -23, "with_spin_orbit": {"sizes_of_spin_moments_μB": {"Mo": 0.86, "Fe": {"from": 2.45, "to": 2.76}}, "net_spin_moment_μB_per_formula_unit": 3.92}, "without_it_on_the_same_k_points": {"sizes_of_spin_moments_μB": {"Mo": 0.89, "Fe": {"from": 2.45, "to": 2.77}}, "net_spin_moment_μB_per_formula_unit": 3.88}, "list_of_orders": [{"order": "parallel spins on Fe1 and Fe2 with Mo opposed", "energy_meV_per_magnetic_atom": 0}, {"order": "spins opposed in 1/4 of the Fe1–Fe2 pairs at 2.70 Å, half of the Fe1–Fe1 pairs at 4.71 Å and 1/4 of the Fe1–Fe2 pairs at 6.13 Å", "energy_meV_per_magnetic_atom": 43}, {"order": "spins opposed in half of the Fe1–Fe2 pairs at 2.70 Å, none of the Fe1–Fe1 pairs at 4.71 Å and half of the Fe1–Fe2 pairs at 6.13 Å", "energy_meV_per_magnetic_atom": 50}, {"order": "spins opposed in all of the Fe1–Fe2 pairs at 2.70 Å, none of the Fe1–Fe1 pairs at 4.71 Å and all of the Fe1–Fe2 pairs at 6.13 Å", "energy_meV_per_magnetic_atom": 163}]}, "structure": {"cell": {"a": 3.734, "c": 7.794}, "sites": [["Mo", "2a", 0, 0, 0], ["Fe", "2b", 0, 0, 0.5], ["Fe", "2c", 0, 0.5, 0.25], ["Pt", "2d", 0, 0.5, 0.75]], "relaxed_in": "r²SCAN", "starting_structure": "a calculated one from the Alexandria database"}, "ground_state": {"method": "r²SCAN", "program": "dft", "energy_above_hull_meV_per_atom": 154}, "notes_on_the_results": {"notes": ["By their coarse meshes of k-points, the list's energies can be several meV off.", "The polarisation is averaged over about 0.1 eV, and is negative since it favours the minority spin.", "This is the lowest state found from 12 collinear starts. The list's distances and energies, per Fe, are from rougher runs with fewer k-points, on the structure relaxed from parallel spins. With the two compared states relaxed and with the full k-points, the best other state of short period whose large spins aren't parallel (spins opposed in 1/4 of the Fe1–Fe2 pairs at 2.70 Å, half of Fe1–Fe1 at 4.71 Å and 3/4 of Fe1–Fe2 at 6.13 Å) lies 31 meV per Fe higher. An order that turns over less often, as with two layers up and two down, or unevenly, as with one spin in four, lies closer to parallel spins, at +22 meV per Fe with the full k-points, but isn't counted as the best other state. The list leaves out further states, from +55 up.", "The best other state, which lay at +55 meV per Fe in the rougher runs, has relaxed into a structure that differs from the ground state's by a strain of up to 6.6% and shifts of up to 0.05 Å. A start with parallel spins that is relaxed from there reaches no clearly lower form."]}}